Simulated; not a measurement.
{"formula": "Sc2FeIr9", "space_group": "P4/mmm", "property": "electric field gradients and quadrupole couplings", "method": {"name": "r²SCAN", "program": "dft", "known_error": "These runs use the DFT code's usual PAW data, as the ground state did."}, "notes": ["The gradients are for atoms at rest. Vzz is the tensor's principal value of largest size. A coupling is the size of eQVzz/h, for the isotope's tabulated quadrupole moment Q (Stone, IAEA, INDC(NDS)-0833, 2021). A site's number counts its element's sites in the structure's order.", "Spin–orbit coupling is left out, which can move the gradients at and beside Ir. In our tests it moved some heavy elements' by next to nothing, and Bi's in Bi₂Se₃ by over half.", "The remaining notes are on the crystal's structure and ground state.", "r²SCAN puts the magnetic metals Cr, Fe and Co too low in energy beside many of their compounds, so one that has been made can seem unstable, most of all where that element is among its competing phases.", "r²SCAN can give a metal moments that are too large, or that the real one lacks, and can choose the wrong order."], "caution": "Some of these results are doubtful; see the notes after them.", "values": {"sites": {"Sc": {"Vzz_1e21_V_per_m2": 0.05, "asymmetry": 0.42, "isotope": "45Sc", "quadrupole_coupling_size_MHz": 0.272, "highest_NQR_line_MHz": 0.057}, "Fe": {"Vzz_1e21_V_per_m2": -0.58, "asymmetry": 0.08}, "Ir1": {"Vzz_1e21_V_per_m2": -1.12, "asymmetry": 0.37, "Vzz_axis": "along c", "isotope": "191Ir", "quadrupole_coupling_size_MHz": 22.0, "highest_NQR_line_MHz": 11.3}, "Ir2": {"Vzz_1e21_V_per_m2": -8.19, "asymmetry": 0.2, "Vzz_axis": "at right angles to c", "isotope": "191Ir", "quadrupole_coupling_size_MHz": 162, "highest_NQR_line_MHz": 81.4}, "Ir3": {"Vzz_1e21_V_per_m2": -13.3, "asymmetry": 0.01, "Vzz_axis": "along c", "isotope": "191Ir", "quadrupole_coupling_size_MHz": 261, "highest_NQR_line_MHz": 131}, "Ir4": {"Vzz_1e21_V_per_m2": -6.04, "asymmetry": 0.21, "Vzz_axis": "at right angles to c", "isotope": "191Ir", "quadrupole_coupling_size_MHz": 119, "highest_NQR_line_MHz": 60.1}}}, "structure": {"cell": {"a": 3.876, "c": 11.685}, "sites": [["Sc", "2g", 0, 0, 0.3314], ["Fe", "1a", 0, 0, 0], ["Ir", "1c", 0.5, 0.5, 0], ["Ir", "2e", 0, 0.5, 0.5], ["Ir", "2h", 0.5, 0.5, 0.3309], ["Ir", "4i", 0, 0.5, 0.1577]], "relaxed_in": "r²SCAN", "starting_structure": "a calculated one from the Alexandria database"}, "ground_state": {"method": "r²SCAN", "program": "dft", "energy_above_hull_meV_per_atom": 27, "magnetic_order": "antiferromagnetic"}, "notes_on_the_results": {"notes": ["At Ir1, a coarser mesh of k-points changes the gradient by 18%.", "At Ir2, a coarser mesh of k-points changes the gradient by 6%.", "By Löwdin's projections in the DFT code, Ir2's d orbitals hold 7.96 electrons, and dxy + dx²−y² − (dxz + dyz)/2 − dz² is +0.15, with z along the axis of Vzz; Ir3's d orbitals hold 7.98 electrons, and dxy + dx²−y² − (dxz + dyz)/2 − dz² is +0.14, with z along the axis of Vzz; Ir4's d orbitals hold 7.96 electrons, and dxy + dx²−y² − (dxz + dyz)/2 − dz² is +0.13, with z along the axis of Vzz. These counts move charge from anions to cations, so they compare only between sites with like neighbours, and to about 0.03 electron. A positive imbalance makes Vzz more positive, but uneven p orbitals, which aren't counted, often outweigh it.", "The gradient at Ir1, Ir2, Ir3 and Ir4 is less sure than the known error says.", "At Sc and Fe, a coarser mesh of k-points may change the gradient by up to a quarter, or by 0.04 × 10²¹ V/m² where it is small.", "The gradients are those of the magnetic state, whose order, uneven filling of the orbitals or slight distortion can give a site a gradient or an asymmetry that the structure's symmetry forbids. Where it makes a site's atoms differ, the largest is given. Vzz runs from −6.04 to −5.74 at Ir4. An NQR line leaves out the hyperfine field of that order, which would split it."]}, "run_times": {"this_property": ["r²SCAN single point with electric field gradients (24 atoms, 528 k-points, spin-polarised): 2.2 min on 16 vCPUs (Intel Xeon).", "r²SCAN single point with electric field gradients on a coarser k-mesh as a check (24 atoms, 320 k-points, spin-polarised): 5.5 min on 16 vCPUs (Intel Xeon).", "r²SCAN single point (24 atoms, 320 k-points, spin-polarised): 1.9 min on 16 vCPUs (Intel Xeon).", "Together these used 2.5 vCPU-hours."]}}